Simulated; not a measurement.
{"step": "Mo(NH2)(CO)* → Mo(CO)* + NH2*", "face": "β-Mo₂N(001)", "about": "Part of a network of reactions for the thermal atomic layer deposition of Mo2N on itself. The slab was cut from the crystal at rev-vdW-DF2's lattice (a = 4.244, c = 7.987 Å), and is 10.3 Å thick, with its lowest 67% of atoms held and Mo and N outermost. In rev-vdW-DF2 it had the lowest surface energy of 12 endings with the film's own formula, of 8 low-index faces that aren't polar, each in its smallest cell. In rev-vdW-DF2's tests of this slab with Cl, CO and an adatom, a finer k-mesh than the energies' moved an energy of adsorption by up to 0.03 eV (1.3%), a wider cell (where the site was the same) by 0.01 eV (0.4%), and more held layers by 0.01 eV (0.6%), where the percentages are of those energies' mean size. In rev-vdW-DF2 3.5% of the bulk crystal's phonon modes are imaginary, down to 125i cm⁻¹, so it may distort, though this slab didn't. By that functional's static energies this ending would take up more N wherever the film is stable, so a lone fragment here binds to a face that would probably be partly covered. Vibrations are taken on a rigid slab, so by the reduced mass the stretch of a bond to one of its N, other than H's, can be a quarter or more too low. The film is taken to be this form of the crystal, though it may grow in another, or be amorphous.", "method": "Plane-wave PAW DFT in our DFT code. rev-vdW-DF2 made the structures and vibrations, from starts that learned potentials proposed, and r²SCAN+rVV10, optB88-vdW and RPBE are single points on those structures. optB88-vdW is close kin to rev-vdW-DF2, so their agreement shows little, and RPBE has no dispersion, so it binds large fragments too weakly. A star marks what is adsorbed. Each fragment is alone in its cell on a clean face, where a film that grows is crowded and rough. Energies are electronic, with no zero-point energy unless they say so. The slab is Mo72N36, with its lowest 72 atoms held, in a cell of 1.08 nm² by 27.5 Å, with a dipole correction. Its k-mesh is 2×2 shifted for structures and 3×3 shifted for energies, which are extrapolated from a Gaussian smearing of 0.2 eV. Each energy had a search for lower electronic states. rev-vdW-DF2's also tested for a magnet, and the other methods have spin only where it found one. Wavenumbers are with the slab held still, so by the reduced mass the stretch of a bond to one of its atoms is too low, by up to about half where that atom is much the lighter. Reactants and products are each at their lowest found, and apart, from runs that aren't among those timed here. Atoms count as bonded within 1.22 times the sum of their covalent radii plus 0.1 Å, and hollows of different stacking aren't told apart.", "search": "The learned potential PET-MAD began 18 scans and 40 guesses with the bonds half made, and refined the lowest, which it also tried at 24 other places. Another learned potential climbed from 32 copies of the lowest tops. DFT tried 3 of the lowest paths, and a lower one may exist. Moves between sites and conformers are taken to be faster than the step. One calculator jumped between all these structures, which is the likely cause of any warning on its trajectory's energy.", "known_errors": ["Against 15 barriers of small molecules on Ru, Rh, Ir and NiAl, derived from measurements (three are those of functionals that match molecular beams, one of them RPBE), the mean absolute error was 0.41 eV (46% of the mean size) in rev-vdW-DF2, 0.50 (55%) in r²SCAN+rVV10, 0.35 (39%) in optB88-vdW and 0.16 (18%) in RPBE. On average rev-vdW-DF2 put the 7 from the gas 0.56 eV (77%) too low, the 5 splittings on the surface 0.29 eV (31%) too low and the 3 recombinations 0.28 eV (22%) too high. In rev-vdW-DF2, 29 differences between them of over 0.2 eV (0.87 on average) were 58% off, and 86% had the right sign. So rev-vdW-DF2 missed our pass mark (0.2 eV and 25%, with differences under 50% off and 85% right in sign). RPBE met it. Trends between faces are barely tested. No measured case had a halogen, a precursor or a large ligand, or was on Mo or a silicide.", "In all 26 whole reactions that were checked against tabulated enthalpies (of metal halides, carbonyls and RuO₄), all four methods put the way from the gaseous precursor to the film too far uphill, by a mean 1.6 to 1.9 eV a molecule (47% to 57% of the mean size). Their spread doesn't show this error, and how it's shared among the steps is unknown.", "A random 162 steps were searched again on PET-MAD alone, about three times as hard and from another seed. In rev-vdW-DF2 its top was over 0.1 eV lower (about 14% of a typical barrier) in 24, and that much higher in 11. Only 10 of the lower ones were converged saddles that lead to the products, and those were at most 0.5 eV lower.", "As a test of the program alone, VASP made r²SCAN+rVV10 single points on the same structures for 1099 steps of smaller fragments without spin. Its barriers differed from our DFT code's by a mean 0.004 eV (0.6% of their mean size), and by at most 0.03."], "outcome": "The top is a saddle that was converged on DFT's forces, with a negative curvature along its mode. DFT relaxations from its two sides gave the structures before and after it. Those could stop at 0.05 eV/Å, so either may be a shelf and no true minimum.", "top_above_the_reactants_eV": {"rev-vdW-DF2": 1.03, "r²SCAN+rVV10": 1.13, "optB88-vdW": 1.05, "RPBE": 1.11, "range": "0.10 eV, 9% of their mean size (0.10 eV without RPBE)"}, "reaction_energy_eV": {"rev-vdW-DF2": 0.74, "r²SCAN+rVV10": 0.78, "optB88-vdW": 0.71, "RPBE": 0.8, "range": "0.09 eV, 12% of their mean size (0.07 eV without RPBE)", "signs": "agree"}, "rates": {"about": "By transition-state theory, at kT/h over the highest in free energy of the top and the two sides, with no tunnelling, diffusion or count of equivalent paths. Where two fragments meet, a constant is per site, and is to be multiplied by both coverages. The adsorbate's atoms vibrate harmonically on a rigid slab, with imaginary modes and those under 50 cm⁻¹ raised to that, which understates the entropy of what is loosely bound.", "°C": [200, 300, 400], "forward": {"rev-vdW-DF2_zero_point_change_to_the_top_eV": -0.04, "rev-vdW-DF2_prefactor_over_the_top_at_300_°C_per_s": "7.1e+12", "log10_rate_constant_per_s": {"rev-vdW-DF2": [2.3, 4.2, 5.5], "r²SCAN+rVV10": [1.2, 3.3, 4.8], "optB88-vdW": [2.1, 4.0, 5.4], "RPBE": [1.4, 3.5, 4.9], "range": [1.1, 0.9, 0.7], "range_without_RPBE": [1.1, 0.9, 0.7]}}, "backward": {"rev-vdW-DF2_zero_point_change_to_the_top_eV": -0.04, "rev-vdW-DF2_prefactor_over_the_top_at_300_°C_per_s": "4.2e+12", "log10_rate_constant_per_s": {"rev-vdW-DF2": [10.0, 10.5, 10.8], "r²SCAN+rVV10": [9.4, 10.0, 10.4], "optB88-vdW": [9.4, 10.0, 10.4], "RPBE": [9.7, 10.2, 10.6], "range": [0.6, 0.5, 0.4], "range_without_RPBE": [0.6, 0.5, 0.4]}}}, "in_rev-vdW-DF2": {"apart": {"Mo(NH2)(CO)*": "Mo to 3 Mo and 1 N; C to 2 Mo; O to 1 Mo; N to 1 Mo", "Mo(CO)*": "Mo to 3 Mo and 1 N; C to 1 Mo; O to 1 Mo", "NH2*": "N to 2 Mo"}, "along_the_path": {"before": {"eV_against_the_top_on_the_structures_mesh": -1.01, "parting_Mo1–N4_Å": 2.18, "bonded": "Mo to 3 Mo and 1 N; C to 2 Mo; O to 1 Mo; N to 1 Mo"}, "top": {"eV_against_the_top_on_the_structures_mesh": 0.0, "parting_Mo1–N4_Å": 2.81, "bonded": "Mo to 3 Mo and 1 N; C to 2 Mo; O to 1 Mo; N to 2 Mo"}, "after": {"eV_against_the_top_on_the_structures_mesh": -0.13, "parting_Mo1–N4_Å": 3.5, "bonded": "Mo to 3 Mo and 1 N; C to 2 Mo; O to 1 Mo; N to 2 Mo"}}, "at_the_top": {"bonds_to_the_slab_Å": {"Mo1–N(s)": [2.01], "Mo1–Mo(s)": [2.29, 2.76, 3.11], "C2–Mo(s)": [2.22, 2.7], "O3–Mo(s)": [2.23], "N4–Mo(s)": [2.2, 2.48]}, "own_bonds_Å": {"Mo1–C2": 2.01, "C2–O3": 1.26, "N4–H5": 1.03, "N4–H6": 1.02}, "bader_charge_e": -0.75, "bader_charges_e": {"Mo1": 0.73, "C2": 0.2, "O3": -1.14, "N4": -1.22, "H5": 0.35, "H6": 0.33}, "work_function_eV": {"clean": 4.15, "with_it": 3.89}, "d_band_centre_of_the_bonded_atoms_when_clean_eV": -0.29, "largest_move_of_a_slab_atom_Å": 0.31, "wavenumbers_cm-1": "195i 90 157 160 210 229 273 359 383 397 432 554 606 695 1392 1450 3306 3407", "structure_Å": "Mo1 0.00 0.00 1.55; C2 -1.73 -1.02 1.47; O3 -2.91 -1.31 1.78; N4 1.74 2.20 1.57; H5 2.41 2.30 2.35; H6 0.82 2.54 1.88; Mo(s) -0.83 1.03 -0.32; N(s) 1.07 -0.75 0.03; Mo(s) -0.67 -2.02 -0.20; Mo(s) 2.33 1.06 -0.21; Mo(s) -3.57 -1.98 -0.25; Mo(s) 2.29 3.80 -0.24"}}, "run_times": ["a search for a fragment's poses with the learned potential PET-MAD (114 atoms): 822 s on 16 vCPUs (AMD EPYC).", "a search for a step's saddles with the learned potential PET-MAD (114 atoms): 971 s on 16 vCPUs (AMD EPYC).", "rev-vdW-DF2 search for a saddle and its ends in our DFT code, with the learned potential PET-MAD choosing the steps (114 atoms): 3,821 s on 16 vCPUs (Intel Xeon).", "rev-vdW-DF2 relaxation of a slab in our DFT code (108 atoms): 56 s on 16 vCPUs (AMD EPYC).", "rev-vdW-DF2 single point on a slab in our DFT code, with a search for lower electronic states, 3 runs (108 to 114 atoms): 31 to 1,487 s each on 16 vCPUs (AMD EPYC, Intel Xeon).", "r²SCAN+rVV10 single point on a slab in our DFT code, with a search for lower electronic states, 2 runs (108 to 114 atoms): 227 to 523 s each on 16 vCPUs (AMD EPYC, Intel Xeon).", "optB88-vdW single point on a slab in our DFT code, with a search for lower electronic states, 2 runs (108 to 114 atoms): 95 to 246 s each on 16 vCPUs (Intel Xeon).", "RPBE single point on a slab in our DFT code, with a search for lower electronic states, 2 runs (108 to 114 atoms): 78 to 122 s each on 16 vCPUs (AMD EPYC, Intel Xeon).", "searches for saddles and their ends with a learned potential, and not DFT (114 atoms): 22 s on one shared H100.", "rev-vdW-DF2 force constants of an adsorbate by finite differences in our DFT code (114 atoms): 892 s on 16 vCPUs (AMD EPYC)."]}